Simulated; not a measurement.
{"compound": "Ni(C4H11NO)(acac)2", "formula": "C14H25NNiO5", "g_per_mol": 346.0, "ligands_with_charges_guessed_from_their_bond_lengths": {"C4H11NO": "CN(C)CCO, bound by 1 N and 1 O", "acac": "CC(=O)C=C(C)[O-], bound by 2 O"}, "crystal": "The start is a measured structure (at 213 K, Williams et al., 2001, doi:10.1039/b103288g; COD 7204153). As it's used here, it's in P-1 and is made of molecules, with 2 C14H25NNiO5 in a primitive cell.", "method": "Plane-wave PAW DFT in VASP 6.6.1, at 520 eV, without spin–orbit coupling. rev-vdW-DF2 relaxed the crystal, with its cell and in its starting symmetry unless a mode at Γ proved clearly unstable, and the free molecule. r²SCAN-D4, r²SCAN+rVV10 and, in all but the dearest crystals, PBE0-D4 are single points on those structures. The compound is taken to stay this crystal and to evaporate whole: melting, other crystal forms, the loss of a ligand and decomposition weren't calculated, so a value doesn't show that it can be sublimed. Each molecule is in a cube that keeps it over 9 Å from its images, with a dipole correction. The crystal's k-mesh is 2×2×2 for its energies, in a primitive cell of 7.6×10.3×11.7 Å. PBE0's exact exchange is cut off at 7 Å in both phases. No larger or smaller molecule was tried in the vapour. Every method shares rev-vdW-DF2's harmonic vibrations. The crystal has no thermal expansion or disorder, which overstates the entropy of sublimation and the pressure. The gas is ideal, with one conformer and any mirror image. Above its melting point the real pressure is the liquid's, which is lower. The vibrations come from finite differences, of 0.015 Å in the gas and 0.015 Å in the crystal, in a cell of 184 atoms at one k-point, with Phonopy and no dipole–dipole correction. Imaginary modes count as real, and none as under 8 cm⁻¹. By our own approximation, each group that can turn has a weak further spring, so that its entropy tends to a free rotor's and doesn't grow without limit.", "known_errors": ["In a check against measurements, rev-vdW-DF2 met our marks for enthalpies and temperatures, but missed our mark for changes between like compounds. They're mostly halides, carbonyls, cyclopentadienyls and β-diketonates, with no amide or alkoxide. Some vibrations, single points and gases' shapes were redone after its first scores.", "On 69 measured crystals the enthalpy's mean error was 13% in rev-vdW-DF2, 13% in r²SCAN-D4, 19% in r²SCAN+rVV10 and 11% in PBE0-D4, with biases of +8%, +3%, +17% and +3%. Part of that is the measurements', as two of one compound differ by 13% on average, in the 39 that have several. In rev-vdW-DF2 the change between 92 like pairs was off by 14 kJ/mol (81% of its mean size), with the right sign in 40 of the 53 changes of 10 kJ/mol or more.", "On 29, the kelvins at which a measured pressure is reached were off by 8%, 12%, 8% and 12%, in that order of methods, and the pressures by a mean 1.0, 1.6, 1.0 and 1.7 powers of ten. For the 16 metal-organics, hypothetical packings included, log10 of the calculated pressure over the measured one averaged +1.2, +1.9, +0.1 and +2.4, and 9 M(acac)3's entropies of sublimation were 12 to 20% too high, which r²SCAN+rVV10's high enthalpies offset.", "Hypothetical packings were off by 24% in 25 enthalpies and 15% in 6 temperatures, in rev-vdW-DF2. The worst temperature, ZrBr4's, was off by -44%.", "A second DFT program, our DFT code, repeated 44 early crystals' static energies on the same structures. It differed by a mean 1.5% in r²SCAN+rVV10, but was always lower in rev-vdW-DF2: by 4 to 7% for compounds with carbon, and by up to 18% for halides.", "In small crystals, 680 eV (six tested) or finer grids (five) moved the static energies by 0.6% at most. Another 3 Å on the least vacuum and the mesh's least repeat (eleven) moved them by up to 0.3%, or 2% in SbI3. A larger cell for the vibrations moved six crystals' entropies by up to 1.6%, and their lowest optical modes by up to 7%, but in 39 whose first cell had forces of over 0.04 eV/Å it moved the entropy by up to 6%, and in 17 of those a low mode by 10 to 58%. ", "For a random 30 early molecules of over 35 atoms, a longer search of the gas's shapes, from another seed, gained at most 0.6 kJ/mol (0.3% of the static energy). "], "spin": {"net_unpaired_electrons": "2", "about": "The lowest that was found in r²SCAN, for the molecule in its starting shape. It's held in both phases, with the crystal's molecules parallel.", "others_in_kJ_per_mol_above_it": {"0": 175}}, "sublimation": [{"change": "Ni(C4H11NO)(acac)2, crystal → Ni(C4H11NO)(acac)2, gas", "static_energy_kJ_per_mol": {"rev-vdW-DF2": 152.4, "r²SCAN-D4": 145.9, "r²SCAN+rVV10": 161.6, "PBE0-D4": 141.0, "range": "20.6 kJ/mol, 14% of their mean size"}, "enthalpy_at_298_K_kJ_per_mol": {"rev-vdW-DF2": 147.5, "r²SCAN-D4": 140.9, "r²SCAN+rVV10": 156.6, "PBE0-D4": 136.0, "range": "20.6 kJ/mol, 14% of their mean size"}, "entropy_at_298_K_and_1_bar_J_per_mol_K": 277, "zero_point_change_kJ_per_mol": -6.2}], "vapour_pressure_over_the_crystal": {"°C": [25, 125, 175, 225], "log10_Pa": {"r²SCAN-D4": [-5.2, 1.0, 3.0, 4.6], "r²SCAN+rVV10": [-7.9, -1.1, 1.2, 3.0], "PBE0-D4": [-4.3, 1.6, 3.6, 5.1]}, "K_at_which_it_is_133_Pa_(1_Torr)": {"rev-vdW-DF2": 445, "r²SCAN-D4": 425, "r²SCAN+rVV10": 473, "PBE0-D4": 410, "range": "63 K, 14% of their mean size"}}, "parts_of_the_first_static_energy_kJ_per_mol": {"parting_the_rigid_molecules_in_rev-vdW-DF2": 180.5, "their_relaxing_in_the_gas_in_rev-vdW-DF2": -28.1, "the_D4_term_of_r²SCAN-D4": 74.0, "the_D4_term_of_PBE0-D4": 120.9}, "in_rev-vdW-DF2": {"mean_bonds_Å": {"measured": {"Ni–O": 2.044, "Ni–N": 2.169}, "relaxed_crystal": {"Ni–O": 2.039, "Ni–N": 2.182}, "gas": {"Ni–O": 2.045, "Ni–N": 2.159}}, "crystal": {"density_g_per_cm3": 1.398, "short_contacts_between_molecules_Å": {"O···H": 1.67, "C···H": 2.57, "O···O": 2.64, "Ni···O": 3.99}, "lowest_optical_modes_at_Γ_cm-1": "37 43 44 57 61 62 63 63 73 80 81 81", "space_group": "P-1", "hall_symbol": "-P 1", "cell_Å_and_degrees": [7.596, 10.265, 11.684, 108.4, 103.286, 97.143], "fractional_sites": "Ni 0.9260 0.0151 0.2707; O 0.7665 0.1331 0.3571; O 0.0456 0.1734 0.2279; O 0.8143 0.8542 0.3162; O 0.7388 0.9438 0.1022; O 0.1433 0.0950 0.4416; N 0.1295 0.8999 0.2074; C 0.9125 0.3489 0.3477; C 0.5926 0.7308 0.1155; C 0.7870 0.2656 0.3817; C 0.0280 0.3003 0.2721; C 0.6846 0.7481 0.2396; C 0.6210 0.8271 0.0538; C 0.6589 0.3367 0.4510; C 0.1422 0.4057 0.2373; C 0.6365 0.6328 0.2886; C 0.5055 0.7922 0.9200; C 0.2970 0.0273 0.4322; C 0.1061 0.7565 0.2101; C 0.1275 0.8931 0.0792; C 0.3071 0.9886 0.2981; H 0.9165 0.4615 0.3801; H 0.4865 0.6348 0.0617; H 0.1329 0.1144 0.5295; H 0.6964 0.4519 0.4818; H 0.6603 0.3061 0.5335; H 0.5155 0.3001 0.3886; H 0.1191 0.5124 0.2760; H 0.1084 0.3732 0.1340; H 0.2904 0.4073 0.2725; H 0.5016 0.5630 0.2319; H 0.6384 0.6768 0.3880; H 0.7428 0.5684 0.2847; H 0.4078 0.6901 0.8826; H 0.5986 0.7913 0.8600; H 0.4270 0.8746 0.9142; H 0.4268 0.1007 0.4962; H 0.2796 0.9358 0.4622; H 0.1027 0.7579 0.3040; H 0.2211 0.7081 0.1847; H 0.9742 0.6922 0.1418; H 0.9917 0.8349 0.0135; H 0.2361 0.8400 0.0490; H 0.1510 0.9992 0.0763; H 0.4240 0.9359 0.2860; H 0.3318 0.0848 0.2765"}, "gas": {"Ni(C4H11NO)(acac)2": {"search": "The learned potential OrbMol-v2 relaxed 16 shaken starts, with any groups turned, and no other isomer tried. DFT relaxed the shape that it has in the crystal's start, and the potential's lowest. They ended within 0.3 kJ/mol.", "ligand_atoms_at_bonding_distance": "Ni has 1 N and 5 O", "dipole_D_in_r²SCAN": 2.79, "symmetry_within_0.3_Å": {"symmetry_number": 1, "is_chiral": true}, "lowest_modes_cm-1": "21 36 40 45 52 63 66 76 82 87 105 140", "structure_Å": "Ni -0.143 -0.233 0.046; O 0.105 1.088 1.523; O 1.165 -1.507 0.831; O -1.683 0.949 -0.520; O 1.158 0.661 -1.150; O -1.871 -1.143 1.138; N -0.637 -1.749 -1.410; C 1.944 -0.041 2.555; C -0.274 2.530 -1.624; C 1.035 1.024 2.397; C 1.952 -1.229 1.803; C -1.488 2.094 -1.065; C 0.945 1.816 -1.655; C 1.126 2.212 3.330; C 2.958 -2.307 2.141; C -2.687 3.013 -1.096; C 2.140 2.446 -2.336; C -2.508 -2.039 0.200; C -1.400 -1.199 -2.542; C 0.588 -2.389 -1.925; C -1.432 -2.719 -0.629; H 2.686 0.050 3.349; H -0.271 3.522 -2.078; H -2.305 -0.266 1.074; H 1.944 2.118 4.056; H 0.173 2.321 3.871; H 1.266 3.128 2.737; H 3.598 -2.035 2.990; H 3.590 -2.503 1.261; H 2.426 -3.243 2.374; H -2.494 3.940 -1.650; H -2.969 3.266 -0.061; H -3.544 2.489 -1.547; H 1.900 3.404 -2.815; H 2.541 1.751 -3.089; H 2.935 2.604 -1.589; H -3.074 -2.802 0.760; H -3.215 -1.479 -0.432; H -0.781 -0.447 -3.052; H -2.310 -0.702 -2.190; H -1.665 -2.000 -3.261; H 0.336 -3.200 -2.637; H 1.167 -2.787 -1.085; H 1.193 -1.628 -2.437; H -1.895 -3.481 -1.293; H -0.737 -3.232 0.054"}}}, "run_times": ["r²SCAN single point on a molecule, to choose its spin, in VASP, 2 runs (46 atoms): 89 to 136 s each on 16 vCPUs (AMD EPYC).", "rev-vdW-DF2 relaxation of a crystal and its cell in VASP (92 atoms): 3,332 s on 16 vCPUs (Intel Xeon).", "rev-vdW-DF2 force constants of a crystal by finite differences in VASP, 9 runs (184 atoms): 4,116 to 5,400 s each on 16 vCPUs (AMD EPYC).", "phonons and free energies from the force constants, in Phonopy (92 atoms): 7 s on 4 vCPUs (Intel Xeon).", "single points on a crystal, up to r²SCAN+rVV10, in VASP (92 atoms): 996 s on 16 vCPUs (AMD EPYC).", "single points on a crystal, up to PBE0, in VASP (92 atoms): 5,679 s on 32 vCPUs (Intel Xeon).", "rev-vdW-DF2 single point on a molecule in its crystal's shape, in VASP (46 atoms): 2,378 s on 16 vCPUs (AMD EPYC).", "a search of a molecule's shapes, with the learned potential OrbMol-v2 (46 atoms): 45 s on 8 vCPUs (Intel Xeon).", "rev-vdW-DF2 relaxation of a molecule in VASP, 2 runs (46 atoms): 1,232 to 1,779 s each on 16 vCPUs (AMD EPYC, Intel Xeon).", "rev-vdW-DF2 force constants of a molecule by finite differences in VASP, 7 runs (46 atoms): 2,359 to 5,208 s each on 16 vCPUs (AMD EPYC, Intel Xeon).", "single points on a molecule, up to r²SCAN+rVV10, in VASP (46 atoms): 3,552 s on 16 vCPUs (AMD EPYC).", "single points on a molecule, up to PBE0, in VASP (46 atoms): 2,519 s on 16 vCPUs (AMD EPYC)."]}